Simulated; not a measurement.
{"formula": "Co(H2PO2)Cl·H2O", "space_group": "Pbca", "property": "a calculation that gave no result", "of": {"calculation": "magnetocrystalline anisotropy", "settings": {"functional": "r2SCAN", "self-consistent": false}}, "method": {"name": "magnetocrystalline anisotropy, for the crystal as relaxed in r²SCAN+U+rVV10 (U = 2.3 eV on Co)", "program": "dft"}, "notes": ["The remaining notes are on the crystal's structure and ground state.", "In our tests on oxides, the gap in r²SCAN with a U missed measured ones by 0.5 eV on average, and was about as often too wide as too narrow.", "r²SCAN+U+rVV10 can choose the wrong magnetic order, or give one to a crystal that really has none."], "caution": "The crystal's structure or ground state is in some doubt; see the notes after the results.", "structure": {"cell": {"a": 7.392, "b": 12.852, "c": 9.408}, "sites": [["Co", "8c", 0.1164, 0, 0.145], ["H", "8c", 0.0707, 0.5885, 0.0775], ["H", "8c", 0.1364, 0.7154, 0.284], ["H", "8c", 0.1989, 0.5902, 0.9407], ["H", "8c", 0.202, 0.2265, 0.4854], ["P", "8c", 0.2262, 0.656, 0.387], ["O", "8c", 0.0835, 0.5891, 0.4619], ["O", "8c", 0.118, 0.0958, 0.3205], ["O", "8c", 0.1965, 0.594, 0.0438], ["Cl", "8c", 0.1235, 0.1042, 0.7355]], "relaxed_in": "r²SCAN+U+rVV10 (U = 2.3 eV on Co)", "starting_structure": "a measured one from the Crystallography Open Database"}, "ground_state": {"method": "r²SCAN+U+rVV10", "program": "dft", "energy_above_hull_meV_per_atom": 15, "magnetic_order": "antiferromagnetic"}, "notes_on_the_results": {"notes": ["The anisotropy is not settled, since the spins' response to spin–orbit coupling comes out unstable. An unstable response may be the method's fault, or the calculated collinear order may be no minimum.", "The remaining notes are on the crystal's structure and ground state.", "The lowest calculated mixture of competing phases rests on the fitted energy of Co, with which that metal's compounds are usually off by 0.1 eV for each of its atoms, and seldom by over 0.3. Alloys and other metal-rich compounds of Co are left out in r²SCAN+U+rVV10, and one of them might lower the mixture."]}, "run_times": {"this_calculation": ["r²SCAN single point with force-theorem magnetic anisotropy, stopped by an error, 3 runs (80 atoms, 12 k-points, spin-polarised): 3.8 to 16 min each on 16 vCPUs (Intel Xeon), summing to 24 min."]}}